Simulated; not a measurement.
{"subject": "Segregation of Ti in place of Si to the coincidence interface of tetragonal MoSi2(110) with Si-terminated 3C-SiC(111)", "series": ["Guests in place of Si at the coincidence interface of tetragonal MoSi2(110) with Si-terminated 3C-SiC(111), in which the guest changes", "Ti in place of Si at the interfaces of MoSi2 (C11b), in which the other material or the faces that meet changes"], "method": "Plane-wave PAW r²SCAN, at a cutoff of 450 eV, with no spin–orbit coupling, zero-point energy or entropy. The periodic cell has 144 sites and one guest for every 0.71 nm² of the interface, 9.0 Å from its images. Its size is fixed, and its second interface, whose atoms are held, is 13.5 Å away across the MoSi2. The learned potential PET-MAD proposed forms at the interface from 73 starts. r²SCAN relaxed 7 of those forms, mostly the likeliest to be lowest. The perfect crystal, in a cell of 81 sites, was searched likewise. Throughout, the perfect crystal included, the guest replaces one Si atom. It may prefer another sort of site, which isn't compared here. A guest beside a vacancy wasn't tried, and a large one may lie lower there. Nor was it tried on the sites of the SiC or inside that, where it may lie lower. Relaxations ran to 0.015 eV/Å, looser than the program's default, on 6 k-points with a Gaussian smearing of 0.25 eV. Each energy is a single point on 35 k-points, at a smearing of 0.15 eV, with a search for lower electronic states, extrapolated to no smearing. In those the program solves a few k-points and interpolates to the rest, which isn't its default, and the search's trials take a coarser mesh. The other cells' meshes are about as dense. The other methods are such single points on r²SCAN's lowest structures, scaled to their own volume of MoSi2: PBEsol (390 eV, lengths × 0.9978) and RPBE (390 eV, lengths × 1.0101). Neighbours are an element's atoms up to 1.25 times as far as its nearest. A segregation energy is a form's energy less that of the guest's lowest form in the perfect crystal, so a negative one means that the interface binds it. The perfect crystal's lowest form was also relaxed in r²SCAN in a cell of 432 sites. That changes its lowest energy by -0.02 eV in r²SCAN, -0.01 eV in PBEsol and -0.01 eV in RPBE, and the segregation energies count from there. Whether the guest would dissolve or precipitate isn't tested.", "known_errors": "In our tests on 6 cases at interfaces, twice the area moved the lowest segregation energy by 0.04 eV on average (8% of the mean size, and at most 0.11 eV), and the change in the work of separation by 0.07 eV on average (8% of the mean size, and at most 0.18 eV). Harder searches on other potentials found a form over 0.05 eV lower, in the bulk or at the interface, in none of 20 random cases, and on the faces in 4 of 20. None of those tests had a compound wire or SiO2. In MoSi2 and WSi2 a defect's energy can converge slowly with the cell's size. So a weak binding's sign may differ at a lower coverage. ", "lab_check": "Too few measurements could be compared to pass or fail our segregation energies at interfaces. Against the only one, a loosely measured enthalpy at Al's interface with Al₂O₃, r²SCAN bound the guest too weakly, by 57% of the measured size.", "clean_interface": {"method": "r²SCAN", "surface_cells_of_wire_and_partner": [4, 9], "angle_between_their_shortest_lattice_vectors_deg": 0.1, "wire_strain_percent": 0, "partner_principal_strains_percent": [-2.0, -2.3], "wire_thickness_A": 13.5, "partner_thickness_A": 10.5, "wire_atoms_in_a_full_layer": 12, "wire_atoms_added_at_the_interface": 0, "wires_outer_layers": [{"atoms": 12, "spacing_from_the_partners_first_layer_A": 2.42}], "pairs_across_the_interface": {"Mo-C": {"shortest_A": 3.04}, "Mo-Si": {"shortest_A": 2.52, "within_3.18_A": {"pairs_per_nm2": 9.9, "mean_A": 2.78}}, "Si-C": {"shortest_A": 3.09}, "Si-Si": {"shortest_A": 2.34, "within_2.66_A": {"pairs_per_nm2": 2.8, "mean_A": 2.4}}}, "work_of_separation_J_m2": 3.28, "work_of_parting_one_layer_within_the_wire_J_m2": 4.05, "found_by": "learned potentials' searches over translations and the number of the wire's formula units, with the lowest forms relaxed in r²SCAN. The orientation and termination were chosen, and the interface was kept sharp."}, "in_the_perfect_crystal": [{"form": "in place of Si", "r²SCAN": {"site_without_the_guest": {"neighbours": "9 Si at a mean 2.88 Å and 5 Mo at a mean 2.60 Å", "Voronoi_volume_A3": 13.4}, "guest_to_neighbours_A": {"Si": [2.61, 2.66, 2.66, 2.66, 2.66, 3.17, 3.17, 3.17, 3.17], "Mo": [2.63, 2.66, 2.66, 2.66, 2.66]}, "guest_Voronoi_volume_A3": 13.9, "largest_move_of_the_host_A": 0.05, "guest_Bader_charge_e": 1.32, "guest_Hirshfeld_moment_muB": 0.0}, "PBEsol": {"guest_Hirshfeld_moment_muB": 0.0}, "RPBE": {"guest_Hirshfeld_moment_muB": 0.0}}], "at_the_interface": [{"form": "in place of Si, 0.7 Å from the plane", "such_places_per_nm2": 1.41, "r²SCAN": {"site_without_the_guest": {"neighbours": "8 Si at a mean 2.80 Å, 4 Mo at a mean 2.59 Å and 1 C at a mean 3.09 Å", "Voronoi_volume_A3": 13.9}, "guest_off_that_site_A": 0.6, "guest_to_neighbours_A": {"C": [2.39], "Si": [2.58, 2.58, 2.6, 2.62, 2.71, 2.78, 2.97], "Mo": [2.64, 2.74, 2.76, 3.07]}, "guest_Voronoi_volume_A3": 14.2, "largest_move_of_the_host_A": 0.14, "guest_Bader_charge_e": 1.33, "guest_Hirshfeld_moment_muB": 0.0, "segregation_energy_eV": -2.06}, "PBEsol": {"guest_Hirshfeld_moment_muB": 0.0}, "RPBE": {"guest_Hirshfeld_moment_muB": 0.0}}, {"form": "in place of Si, 0.7 Å from the plane", "such_places_per_nm2": 1.41, "r²SCAN": {"site_without_the_guest": {"neighbours": "7 Si at a mean 2.74 Å, 4 Mo at a mean 2.61 Å and 1 C at a mean 3.15 Å", "Voronoi_volume_A3": 14.1}, "guest_off_that_site_A": 0.62, "guest_to_neighbours_A": {"C": [2.44], "Si": [2.55, 2.62, 2.63, 2.65, 2.66, 2.77, 2.9], "Mo": [2.65, 2.69, 2.89, 3.09]}, "guest_Voronoi_volume_A3": 14.4, "largest_move_of_the_host_A": 0.26, "guest_Bader_charge_e": 1.22, "guest_Hirshfeld_moment_muB": 0.0, "segregation_energy_eV": -1.56}}, {"form": "in place of Si, 1.3 Å from the plane", "such_places_per_nm2": 1.41, "r²SCAN": {"site_without_the_guest": {"neighbours": "8 Si at a mean 2.81 Å, 4 Mo at a mean 2.59 Å and 2 C at a mean 3.50 Å", "Voronoi_volume_A3": 14.2}, "guest_off_that_site_A": 0.39, "guest_to_neighbours_A": {"Si": [2.61, 2.62, 2.63, 2.69, 2.74, 2.81], "Mo": [2.61, 2.69, 2.73, 2.91], "C": [2.78]}, "guest_Voronoi_volume_A3": 14.7, "largest_move_of_the_host_A": 0.21, "guest_Bader_charge_e": 1.28, "guest_Hirshfeld_moment_muB": 0.0, "segregation_energy_eV": -1.56}}, {"form": "in place of Si, 0.8 Å from the plane", "such_places_per_nm2": 1.41, "r²SCAN": {"site_without_the_guest": {"neighbours": "8 Si at a mean 2.83 Å, 4 Mo at a mean 2.60 Å and 3 C at a mean 3.67 Å", "Voronoi_volume_A3": 14.3}, "guest_off_that_site_A": 0.66, "guest_to_neighbours_A": {"C": [2.48], "Si": [2.57, 2.6, 2.6, 2.61, 2.72, 2.93, 2.94], "Mo": [2.6, 2.73, 2.8, 3.04]}, "guest_Voronoi_volume_A3": 14.4, "largest_move_of_the_host_A": 0.39, "guest_Bader_charge_e": 1.32, "guest_Hirshfeld_moment_muB": 0.0, "segregation_energy_eV": -1.43}}, {"form": "in place of Si, 1.1 Å from the plane (the roomiest site)", "such_places_per_nm2": 1.41, "r²SCAN": {"site_without_the_guest": {"neighbours": "4 Mo at a mean 2.63 Å, 7 Si at a mean 2.77 Å and 3 C at a mean 3.53 Å", "Voronoi_volume_A3": 14.4}, "guest_to_neighbours_A": {"Si": [2.62, 2.63, 2.67, 2.68, 2.8, 2.81], "Mo": [2.67, 2.68, 2.71, 2.76], "C": [3.07, 3.58, 3.69]}, "guest_Voronoi_volume_A3": 14.9, "largest_move_of_the_host_A": 0.15, "guest_Bader_charge_e": 1.3, "guest_Hirshfeld_moment_muB": 0.0, "segregation_energy_eV": -1.21}}, {"form": "in place of Si, 1.1 Å from the plane", "such_places_per_nm2": 1.41, "r²SCAN": {"site_without_the_guest": {"neighbours": "6 Si at a mean 2.69 Å, 4 Mo at a mean 2.62 Å and 3 C at a mean 3.52 Å", "Voronoi_volume_A3": 14.2}, "guest_to_neighbours_A": {"Si": [2.6, 2.64, 2.68, 2.68, 2.73, 2.83, 3.22], "Mo": [2.65, 2.68, 2.68, 2.79], "C": [3.1, 3.57, 3.71]}, "guest_Voronoi_volume_A3": 14.8, "largest_move_of_the_host_A": 0.12, "guest_Bader_charge_e": 1.31, "guest_Hirshfeld_moment_muB": 0.0, "segregation_energy_eV": -0.89}}, {"form": "in place of Si, 3.5 Å from the plane (the tightest site)", "such_places_per_nm2": 1.41, "r²SCAN": {"site_without_the_guest": {"neighbours": "5 Mo at a mean 2.58 Å and 8 Si at a mean 2.82 Å", "Voronoi_volume_A3": 13.1}, "guest_to_neighbours_A": {"Mo": [2.58, 2.62, 2.62, 2.66, 2.69], "Si": [2.59, 2.64, 2.66, 2.66, 2.66, 3.08, 3.1, 3.19]}, "guest_Voronoi_volume_A3": 13.6, "largest_move_of_the_host_A": 0.08, "guest_Bader_charge_e": 1.29, "guest_Hirshfeld_moment_muB": 0.0, "segregation_energy_eV": 0.04}}], "lowest_form": {"segregation_energy_eV": {"r²SCAN": -2.06, "PBEsol": -2.06, "RPBE": -1.94}, "agreement": "The methods agree on the sign. In r²SCAN, PBEsol and RPBE the interface binds the guest. They span 0.12 eV, or 6% of the largest."}, "cohesion": {"method": "The cell is parted between its two materials by 13 Å of vacuum, with a dipole correction, and relaxed. The change in the work of separation is the guest's energy on the faces less that in its lowest form at the interface (Rice and Wang's measure), so a positive one strengthens it and a negative one embrittles it. This is ideal brittle parting, with no plasticity, and it matters only as far as the guest gathers there. r²SCAN relaxed 3 of the potential's forms on the faces. The two materials stay joined at the cell's second interface.", "lab_check": "This sort missed its lab check, of the sign of a guest's effect on adhesion. With the guest in the lowest form that counted on either face, r²SCAN (in some cases r²SCAN+rVV10) had the right sign in 12 of 13 cases where it lowers a measured adhesion, and in 6 of 11 where it raises one (3 of 11 before we found values on oxides' faces unsound, and stopped counting them). With the guest kept on the wire's face those were 9 of 13 and 9 of 11. Most of the measurements are loose, and a bare face can be far more reactive than a real one.", "doubts": ["Some of these results are doubtful; see the notes after them."], "with_the_guest_on_the_face_of_the_wire": {"form": "in place of Si, in the outermost plane of the face of MoSi2", "r²SCAN": {"site_without_the_guest": {"neighbours": "4 Si at a mean 2.61 Å and 4 Mo at a mean 2.61 Å"}, "guest_to_neighbours_A": {"Si": [2.6, 2.64, 2.64, 2.67, 3.2, 3.2], "Mo": [2.63, 2.7, 2.7, 2.71]}, "largest_move_of_the_host_A": 0.13, "guest_Bader_charge_e": 1.25, "guest_Hirshfeld_moment_muB": 0.21, "change_in_work_function_eV": 0.2, "segregation_energy_eV": -1.42}, "PBEsol": {"guest_Hirshfeld_moment_muB": 0.0}, "RPBE": {"guest_Hirshfeld_moment_muB": 0.0}, "change_in_work_of_separation_eV_per_guest": {"r²SCAN": 0.64, "PBEsol": 0.64, "RPBE": 0.54}, "at_this_coverage": {"r²SCAN": {"J_m2": 0.14, "percent_of_the_clean_work": 4.4}}, "agreement": "The methods agree on the sign. In r²SCAN, PBEsol and RPBE it raises the work of separation of the interface. They span 0.10 eV, or 16% of the largest."}, "with_the_guest_on_the_face_of_the_other_material": {"form": "1.8 Å beyond the outermost plane of the face of SiC, with one Si site left empty on the other face", "r²SCAN": {"site_without_the_guest": {"neighbours": "4 Si at a mean 2.61 Å and 4 Mo at a mean 2.61 Å"}, "guest_to_neighbours_A": {"C": [2.46], "Si": [2.46, 2.49, 2.49]}, "largest_move_of_the_host_A": 0.07, "guest_Bader_charge_e": 0.99, "guest_Hirshfeld_moment_muB": 0.88, "change_in_work_function_eV": -1.51, "segregation_energy_eV": 0.09}, "PBEsol": {"guest_Hirshfeld_moment_muB": 0.47}, "RPBE": {"guest_Hirshfeld_moment_muB": 0.65}, "change_in_work_of_separation_eV_per_guest": {"r²SCAN": 2.15, "PBEsol": 2.19, "RPBE": 1.82}, "at_this_coverage": {"r²SCAN": {"J_m2": 0.49, "percent_of_the_clean_work": 14.8}}, "agreement": "The methods agree on the sign. In r²SCAN, PBEsol and RPBE it raises the work of this parting, which isn't the easiest. They span 0.37 eV, or 17% of the largest."}, "notes_on_the_results": {"doubts": ["In r²SCAN, PBEsol and RPBE, on the faces, the cell without the guest is magnetic, and the guest can change its moments."]}}, "structure": {"about": "The lowest form at the interface, relaxed in r²SCAN, in Å, from the guest outwards. The interface is normal to z.", "cell": [[9.035, 0.0, 0.0], [4.496, 7.837, 0.0], [-0.496, 0.055, 24.047]], "atoms": "Ti 0.00 0.00 0.00; C -0.02 -0.30 2.37; Si 1.58 0.64 1.93; Si -1.64 0.63 1.90; Si -2.24 -1.20 -0.54; Si 2.26 -1.23 -0.53; Mo 0.02 -2.54 -0.72; Si -0.01 2.67 -0.45; Mo 2.26 1.46 -0.52; Mo -2.28 1.46 -0.56; Si -0.02 -2.13 1.78; Si 1.10 0.77 -2.65; Mo -1.15 -0.54 -2.79; Si 1.12 -1.81 -2.79; Si -1.14 2.05 -2.73; Si -0.03 3.22 2.02; C 1.45 2.33 2.67; C -1.53 2.33 2.62; C 2.99 -0.33 2.64; C -3.04 -0.34 2.61; Si 3.04 -2.04 1.94; C 1.51 -2.95 2.49; C -1.55 -2.96 2.47; Si -3.09 -2.06 1.92; Si -1.14 -3.15 -2.84; Si -0.03 -0.32 4.38; Mo 3.41 -0.53 -2.73; Si -3.38 0.78 -2.74; Si -2.21 -3.82 -0.58; Si 2.23 -3.81 -0.59; Mo 1.10 3.39 -2.76; Si 4.52 0.17 -0.37; Si 2.92 3.08 1.86; Si -3.41 -1.85 -2.72; Si 3.37 2.07 -2.79; Si 4.49 0.50 1.95; Si -0.02 0.13 -5.02; Mo -4.48 -2.53 -0.41; Si -1.54 2.30 4.49; Si 1.47 2.30 4.51; C -0.04 1.40 5.09; Si 4.53 2.75 -0.61; C -1.52 -1.21 5.04; Si 2.99 -0.33 4.50; C 1.47 -1.20 5.07; Si -3.05 -0.34 4.47; Si -1.53 -2.96 4.39; Si 1.50 -2.95 4.42; C 4.48 2.27 2.51; Si -2.25 -1.16 -5.01; Si 2.27 -1.16 -5.01; Mo 0.00 -2.48 -5.05; Mo 2.24 1.44 -5.02; Mo -2.27 1.44 -5.04; Si 0.00 2.75 -5.02; C -4.54 -2.91 2.69; C 2.98 1.41 5.12; C -3.05 1.41 5.08; C -0.02 -3.81 5.04; Si 4.48 2.28 4.43; Si 2.26 -3.79 -5.04; Si -2.28 -3.79 -5.05; Si 4.50 0.13 -5.02; C -4.55 -1.19 5.16; Si 6.01 3.11 1.85; Si -5.63 -3.14 -2.78; Si -4.54 -2.92 4.54; C -3.02 -3.80 5.12; Si -0.03 1.39 6.98; Mo 5.65 3.38 -2.83; Mo -4.52 -2.48 -5.03; Si -1.53 -1.22 6.94; Si 1.47 -1.21 7.00; Si 4.51 2.75 -5.05; Mo -1.14 -0.51 -7.28; Si 1.13 0.81 -7.29; Si 1.11 -1.82 -7.30; Si -1.15 2.10 -7.29; Si -3.06 1.40 6.97; C -1.55 0.52 7.56; Si 2.98 1.39 7.01; C 1.46 0.53 7.67; C -0.03 -2.09 7.60; Si -0.02 -3.83 6.94; Mo 3.38 -0.50 -7.26; Si -1.12 -3.11 -7.31; Si -3.38 0.81 -7.30; Mo 1.11 3.41 -7.29; C -0.02 3.15 7.61; Si -3.40 -1.82 -7.29; Si 3.36 2.10 -7.29; C -3.04 -2.07 7.61; Si -4.56 -1.20 7.04; C 2.98 -2.10 7.68; Si -3.02 -3.82 6.99; C 2.98 3.13 7.61; C -6.05 -3.80 5.13; C 4.49 0.54 7.67; Si -0.05 0.16 -9.56; Si -1.55 0.51 9.44; Si -0.04 -2.11 9.50; Si -5.63 -3.11 -7.30; Si 1.47 0.50 9.61; Mo 5.63 3.42 -7.29; Si 2.26 -1.14 -9.50; Mo -0.01 -2.45 -9.55; Mo 2.24 1.47 -9.52; Mo -2.27 1.47 -9.52; Si -2.25 -1.15 -9.59; Si -6.04 -3.82 7.00; Si 0.00 2.79 -9.62; Si 0.00 3.14 9.51; C 5.97 3.14 7.57; Si -3.02 -2.08 9.49; C -0.10 -0.37 10.17; Si 2.97 -2.10 9.61; C -1.53 2.26 10.00; Si 3.00 3.13 9.49; Si 4.51 0.16 -9.50; Si 2.24 -3.79 -9.56; Si -2.28 -3.76 -9.62; Si 4.48 0.51 9.58; C 1.50 2.29 10.24; C 2.97 -0.36 10.16; C -1.54 -2.98 10.06; C -3.00 -0.35 10.17; C 1.43 -3.02 10.18; Mo -4.52 -2.45 -9.52; Si 4.50 2.79 -9.59; C 4.51 2.29 10.17; C -4.50 -2.96 10.24; Si 5.98 3.12 9.45; Si 1.08 0.80 -11.73; Mo -1.15 -0.46 -11.82; Si 1.15 -1.77 -11.75; Mo 3.39 -0.47 -11.64; Si -1.61 2.21 11.88; Si -3.39 0.84 -11.71; Mo 1.11 3.45 -11.79; Si -1.61 -3.02 11.95; Si -3.45 -1.80 -11.87; Si 3.33 2.10 -11.87; Si -5.69 -3.10 -11.73; Mo 5.63 3.43 -11.82"}, "run_times": ["relaxations with the learned potential PET-MAD, which propose the guest's sites, 3 runs (81 to 144 atoms): 58 to 205 s each on 16 vCPUs (AMD EPYC, Intel Xeon).", "r²SCAN relaxation, 17 runs (81 to 144 atoms): 65 to 5,563 s each on 8 vCPUs (AMD EPYC, AMD EPYC 9755, Intel Xeon).", "r²SCAN single point, with a search for lower electronic states, in the DFT code, 4 runs (81 atoms): 231 to 336 s each on 8 vCPUs (AMD EPYC).", "PBEsol stresses of the perfect crystal, for its lattice, in the DFT code (3 atoms): 20 s on 16 vCPUs (AMD EPYC).", "PBEsol single point, with a search for lower electronic states, in the DFT code, 4 runs (81 atoms): 107 to 183 s each on 8 vCPUs (AMD EPYC).", "RPBE stresses of the perfect crystal, for its lattice, in the DFT code (3 atoms): 19 s on 16 vCPUs (AMD EPYC).", "RPBE single point, with a search for lower electronic states, in the DFT code, 4 runs (81 atoms): 134 to 182 s each on 8 vCPUs (AMD EPYC).", "r²SCAN single point, with a search for lower electronic states, in the DFT code, 9 runs (144 atoms): 251 to 3,168 s each on 16 vCPUs (AMD EPYC, Intel Xeon).", "PBEsol single point, with a search for lower electronic states, in the DFT code, 4 runs (144 atoms): 190 to 702 s each on 16 vCPUs (AMD EPYC, Intel Xeon).", "RPBE single point, with a search for lower electronic states, in the DFT code, 4 runs (144 atoms): 171 to 859 s each on 16 vCPUs (AMD EPYC, Intel Xeon).", "r²SCAN single point, with a search for lower electronic states, in the DFT code (144 atoms): 88 s on one H200.", "r²SCAN single point, with a search for lower electronic states, in the DFT code, 3 runs (144 to 432 atoms): 49 to 87 s each on one H100.", "PBEsol single point, with a search for lower electronic states, in the DFT code (144 atoms): 44 s on one H200.", "RPBE single point, with a search for lower electronic states, in the DFT code (144 atoms): 50 s on one H200.", "rev-vdW-DF2 stresses of the perfect crystal, for its lattice, in the DFT code (3 atoms): 36 s on 16 vCPUs (Intel Xeon).", "rev-vdW-DF2 single point, with a search for lower electronic states, in the DFT code, 2 runs (81 atoms): 227 to 442 s each on 8 vCPUs (AMD EPYC, Intel Xeon).", "r²SCAN relaxation (432 atoms): 16 s on one H100.", "PBEsol single point, with a search for lower electronic states, in the DFT code, 2 runs (432 atoms): 28 s each on one H100.", "RPBE single point, with a search for lower electronic states, in the DFT code, 2 runs (432 atoms): 21 to 31 s each on one H100.", "rev-vdW-DF2 single point, with a search for lower electronic states, in the DFT code, 2 runs (432 atoms): 24 to 33 s each on one H100."]}